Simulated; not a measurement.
{"material": "amorphous Hf₀.₆Si₀.₄O₁.₄₅N₀.₃₆ on InAlAs₂", "family": "amorphous insulators on silicon, germanium and other cubic channels", "design": {"channel": "InAlAs2", "host": "Hf", "guest": "Si", "share": 0.4, "nitrogen": 0.2}, "what": "one cell of amorphous Hf₀.₆Si₀.₄O₁.₄₅N₀.₃₆", "formula": "Hf23N14O55Si15", "method": "Quenched from the melt with the learned potential PET-MAD, which also gave the vibrations, and relaxed with its cell in r²SCAN (our DFT code). The gap with vibrations is from one snapshot, so its difference from the gap at rest is noisy. A gap is at Γ. It passes over one filled level for every 20 anions, and up to as many empty ones that are spread over fewer than ten atoms. The optical permittivity is from r²SCAN in VASP.", "check_against_measurements": {"summary": "This method failed its check, against internal photoemission from one group on 12 channels and photoemission from seven groups on silicon. Between channels, a change in the insulator's conduction edge over the channel's valence edge was 0.68 eV off (root mean square), where 0.5 was allowed and predicting no change gives 0.70. A change of insulator was 0.69 eV off for electrons, against 0.64, and 0.87 for holes, against 0.92. Without silica, both were about twice as far off as predicting no change. Against internal photoemission, the conduction edges of insulators other than silica lay 0.5 eV too low on silicon, on average, and 0.5 eV too high on germanium. Barriers for holes were 0.7 eV too high on average, and Al₂O₃'s and HfO₂'s on silicon 0.9 to 2.3 eV too high. Nine of the alloy channels weren't compared, SiGe among them. The channel's gap, which the barrier for electrons subtracts, is unchecked, as are the density, the permittivity and the bonds.", "properties": {}}, "caveats": ["By our own rule, a cell is partly crystallised if its cations' strongest Bragg peak is over half a perfect crystal's. Glassy ones have 0.15 to 0.4 of it, and some lie between.", "The hybrid's gaps of these glasses can miss those of real films by about 2 eV either way. Silica's is 9.9 eV against a measured 8.9 (Afanas'ev and Stesmans, 2000)."], "quench_ps": 14.4, "partly_crystallised": false, "density_g_cm3": 6.715, "optical_permittivity_zz": 3.842, "gap_ev": {"r2scan": 3.922, "hse06": 4.73, "dielectric_dependent_pbe0": 5.578, "dielectric_dependent_pbe0_with_vibrations": 5.912}, "cations": {"Hf": {"anions_around": 6.478, "median_bond_angstrom": 2.127}, "Si": {"anions_around": 4.0, "median_bond_angstrom": 1.656}}, "largest_force_left_ev_angstrom": 0.057, "structure_from_learned_potential": {"lattice_angstrom": [[11.206, 0.0, 0.0], [0.0, 11.206, 0.0], [0.0, 0.0, 11.206]], "sites_fractional": [["Si", 0.4937, 0.9587, 0.956], ["Hf", 0.6909, 0.6254, 0.3553], ["Si", 0.7785, 0.795, 0.5947], ["O", 0.9373, 0.2591, 0.5733], ["Hf", 0.7848, 0.8261, 0.1391], ["O", 0.5549, 0.5374, 0.6384], ["Hf", 0.2831, 0.1962, 0.2632], ["Si", 0.8259, 0.2843, 0.6581], ["O", 0.3496, 0.4764, 0.2641], ["N", 0.0363, 0.4931, 0.7501], ["O", 0.9339, 0.1986, 0.0854], ["Si", 0.3087, 0.4905, 0.9192], ["O", 0.4188, 0.7331, 0.1186], ["O", 0.1103, 0.8321, 0.3979], ["O", 0.7377, 0.0513, 0.1079], ["O", 0.7474, 0.1083, 0.8831], ["O", 0.4326, 0.7514, 0.5986], ["N", 0.8983, 0.6997, 0.1875], ["Hf", 0.4649, 0.9276, 0.6568], ["Si", 0.9941, 0.3773, 0.8305], ["Hf", 0.0068, 0.685, 0.7732], ["Hf", 0.5782, 0.1415, 0.1842], ["O", 0.7344, 0.4553, 0.3567], ["O", 0.4419, 0.4419, 0.9737], ["Si", 0.6909, 0.9344, 0.4008], ["N", 0.5313, 0.6666, 0.9059], ["O", 0.1218, 0.5965, 0.1642], ["Hf", 0.1428, 0.0071, 0.4378], ["Hf", 0.3257, 0.9077, 0.1451], ["O", 0.1056, 0.9574, 0.6001], ["O", 0.1903, 0.2869, 0.6569], ["Si", 0.8032, 0.3743, 0.2628], ["N", 0.7033, 0.0779, 0.3401], ["N", 0.2806, 0.6345, 0.9613], ["O", 0.2359, 0.3984, 0.0061], ["O", 0.2371, 0.0191, 0.2612], ["Hf", 0.3938, 0.2603, 0.005], ["O", 0.8398, 0.6433, 0.86], ["Hf", 0.42, 0.6353, 0.276], ["Si", 0.4371, 0.9618, 0.3941], ["O", 0.4913, 0.1128, 0.6257], ["O", 0.2955, 0.8867, 0.7031], ["O", 0.0932, 0.8406, 0.8105], ["N", 0.6297, 0.893, 0.9771], ["Si", 0.6042, 0.4023, 0.6274], ["Hf", 0.0514, 0.2817, 0.4366], ["O", 0.5606, 0.3259, 0.5088], ["O", 0.0002, 0.0905, 0.3702], ["N", 0.455, 0.0402, 0.0798], ["O", 0.8463, 0.891, 0.968], ["Hf", 0.5881, 0.1655, 0.7884], ["O", 0.442, 0.2625, 0.186], ["O", 0.2388, 0.1805, 0.0807], ["O", 0.1358, 0.6703, 0.6321], ["O", 0.9208, 0.9355, 0.2118], ["O", 0.5825, 0.575, 0.1981], ["O", 0.7558, 0.6833, 0.5066], ["N", 0.1377, 0.3191, 0.2469], ["O", 0.562, 0.3348, 0.7477], ["O", 0.2613, 0.6703, 0.3615], ["Hf", 0.1818, 0.4736, 0.6384], ["O", 0.3289, 0.5679, 0.5552], ["O", 0.8925, 0.2813, 0.3303], ["Hf", 0.2482, 0.7479, 0.5277], ["Si", 0.2043, 0.2122, 0.7789], ["Hf", 0.7988, 0.2767, 0.9784], ["N", 0.1692, 0.816, 0.106], ["O", 0.7342, 0.445, 0.9863], ["O", 0.3779, 0.8623, 0.9531], ["O", 0.3247, 0.9428, 0.4849], ["O", 0.7243, 0.6751, 0.0441], ["O", 0.0395, 0.6532, 0.9626], ["Hf", 0.6023, 0.156, 0.4973], ["Si", 0.4069, 0.7188, 0.9718], ["Hf", 0.0971, 0.2945, 0.071], ["Si", 0.7443, 0.9933, 0.9708], ["O", 0.0984, 0.2722, 0.8661], ["N", 0.5268, 0.6293, 0.4202], ["O", 0.4233, 0.8624, 0.2911], ["O", 0.6675, 0.8187, 0.6941], ["N", 0.8647, 0.2991, 0.8051], ["N", 0.5609, 0.9465, 0.4794], ["O", 0.8794, 0.4535, 0.1733], ["O", 0.9681, 0.4075, 0.9757], ["O", 0.8962, 0.7759, 0.6703], ["Hf", 0.591, 0.5369, 0.0269], ["Hf", 0.6935, 0.7503, 0.8658], ["Hf", 0.042, 0.8017, 0.2361], ["Si", 0.1622, 0.9383, 0.7331], ["N", 0.502, 0.0077, 0.8171], ["O", 0.2096, 0.1804, 0.4317], ["O", 0.3354, 0.2219, 0.8432], ["O", 0.691, 0.8258, 0.2986], ["N", 0.1124, 0.4481, 0.4637], ["O", 0.7201, 0.1747, 0.6409], ["Hf", 0.8703, 0.1132, 0.2468], ["Hf", 0.1816, 0.4958, 0.3035], ["O", 0.5782, 0.227, 0.9775], ["O", 0.7497, 0.403, 0.6203], ["Hf", 0.8859, 0.5767, 0.0392], ["O", 0.4553, 0.1021, 0.3425], ["Si", 0.4668, 0.6156, 0.5569], ["Si", 0.1581, 0.6773, 0.0446], ["O", 0.792, 0.909, 0.5019], ["O", 0.7207, 0.2756, 0.1834], ["O", 0.1712, 0.0722, 0.7864], ["O", 0.2988, 0.4743, 0.7805]]}, "structure_after_r2scan": {"lattice_angstrom": [[10.837, -0.072, 0.038], [-0.072, 11.312, -0.051], [0.038, -0.051, 11.302]], "sites_fractional": [["Si", 0.4921, 0.9585, 0.9532], ["Hf", 0.7082, 0.6324, 0.3511], ["Si", 0.7683, 0.8025, 0.5978], ["O", 0.9435, 0.2526, 0.5803], ["Hf", 0.7825, 0.83, 0.137], ["O", 0.5616, 0.5391, 0.6262], ["Hf", 0.2781, 0.186, 0.2598], ["Si", 0.8264, 0.2816, 0.6616], ["O", 0.3535, 0.4872, 0.2532], ["N", 0.0425, 0.4902, 0.7521], ["O", 0.9303, 0.2002, 0.0829], ["Si", 0.3166, 0.4929, 0.915], ["O", 0.4308, 0.7347, 0.1103], ["O", 0.0974, 0.8315, 0.4145], ["O", 0.7372, 0.0448, 0.1092], ["O", 0.7428, 0.1087, 0.885], ["O", 0.4309, 0.75, 0.5946], ["N", 0.8877, 0.695, 0.2067], ["Hf", 0.4673, 0.9236, 0.6572], ["Si", 0.9965, 0.375, 0.831], ["Hf", 0.0037, 0.6791, 0.7771], ["Hf", 0.5774, 0.1352, 0.1911], ["O", 0.7407, 0.4617, 0.3516], ["O", 0.4514, 0.4485, 0.9743], ["Si", 0.694, 0.9382, 0.403], ["N", 0.538, 0.6727, 0.8961], ["O", 0.1108, 0.5699, 0.1481], ["Hf", 0.1348, 0.0063, 0.4485], ["Hf", 0.3243, 0.9037, 0.144], ["O", 0.0875, 0.9776, 0.6107], ["O", 0.2046, 0.2853, 0.6613], ["Si", 0.8059, 0.371, 0.2636], ["N", 0.7045, 0.0777, 0.3413], ["N", 0.2828, 0.6328, 0.9607], ["O", 0.2411, 0.3981, 0.9996], ["O", 0.2266, 0.0106, 0.2551], ["Hf", 0.3942, 0.2728, 0.0119], ["O", 0.8395, 0.6244, 0.8603], ["Hf", 0.4232, 0.6463, 0.2728], ["Si", 0.4332, 0.9574, 0.3931], ["O", 0.4812, 0.1101, 0.625], ["O", 0.2849, 0.8793, 0.6905], ["O", 0.0839, 0.842, 0.8078], ["N", 0.6312, 0.8916, 0.9697], ["Si", 0.6059, 0.4032, 0.6206], ["Hf", 0.0529, 0.2787, 0.438], ["O", 0.56, 0.3239, 0.5044], ["O", 0.9954, 0.0871, 0.371], ["N", 0.4579, 0.0357, 0.081], ["O", 0.854, 0.8942, 0.9669], ["Hf", 0.5708, 0.1715, 0.7889], ["O", 0.4418, 0.2592, 0.1887], ["O", 0.2337, 0.1865, 0.0792], ["O", 0.1254, 0.6675, 0.6302], ["O", 0.9266, 0.9329, 0.209], ["O", 0.5956, 0.5929, 0.1986], ["O", 0.7656, 0.6913, 0.5074], ["N", 0.1384, 0.3153, 0.2515], ["O", 0.5586, 0.339, 0.739], ["O", 0.2494, 0.6698, 0.3556], ["Hf", 0.1887, 0.4675, 0.6382], ["O", 0.329, 0.5682, 0.5465], ["O", 0.8887, 0.2768, 0.3355], ["Hf", 0.2435, 0.7434, 0.5279], ["Si", 0.2145, 0.2108, 0.7822], ["Hf", 0.7875, 0.2768, 0.9787], ["N", 0.1694, 0.7982, 0.1198], ["O", 0.7343, 0.4488, 0.0025], ["O", 0.3706, 0.8624, 0.9517], ["O", 0.3158, 0.9379, 0.4803], ["O", 0.7366, 0.6846, 0.036], ["O", 0.037, 0.6584, 0.9615], ["Hf", 0.5988, 0.1556, 0.5017], ["Si", 0.4108, 0.7224, 0.9647], ["Hf", 0.0914, 0.3039, 0.0761], ["Si", 0.7472, 0.994, 0.9684], ["O", 0.1017, 0.2698, 0.8649], ["N", 0.5327, 0.6384, 0.4137], ["O", 0.4207, 0.8579, 0.2899], ["O", 0.6458, 0.8281, 0.6867], ["N", 0.8596, 0.3006, 0.808], ["N", 0.5585, 0.9475, 0.4793], ["O", 0.8973, 0.4397, 0.1752], ["O", 0.9719, 0.4111, 0.9727], ["O", 0.8628, 0.779, 0.7042], ["Hf", 0.5958, 0.5552, 0.0279], ["Hf", 0.7107, 0.7546, 0.8548], ["Hf", 0.0383, 0.7987, 0.2501], ["Si", 0.1558, 0.9413, 0.7335], ["N", 0.4954, 0.0079, 0.816], ["O", 0.2113, 0.1744, 0.4316], ["O", 0.3527, 0.2239, 0.8453], ["O", 0.6937, 0.8331, 0.2998], ["N", 0.1174, 0.4426, 0.4646], ["O", 0.7153, 0.1743, 0.6442], ["Hf", 0.8731, 0.1126, 0.2436], ["Hf", 0.1816, 0.4945, 0.3023], ["O", 0.582, 0.2374, 0.9737], ["O", 0.7563, 0.3998, 0.6154], ["Hf", 0.892, 0.5705, 0.0482], ["O", 0.4497, 0.0947, 0.3391], ["Si", 0.4718, 0.6185, 0.5482], ["Si", 0.1576, 0.6676, 0.0474], ["O", 0.7946, 0.9145, 0.508], ["O", 0.7184, 0.2731, 0.1863], ["O", 0.1864, 0.07, 0.7928], ["O", 0.3123, 0.4792, 0.7769]]}, "run_times": ["r²SCAN and HSE06 on the channel's crystal in our DFT code (8 atoms): 322 s on 16 vCPUs (Intel Xeon).", "melt, quench and vibrations of the glass with PET-MAD, 6 runs (107 atoms): 1,753 to 2,466 s each on 4 vCPUs (AMD EPYC).", "r²SCAN relaxation of the glass in our DFT code, 6 runs (107 atoms): 233 to 1,098 s each on 16 vCPUs (Intel Xeon).", "levels of the glass in our DFT code, once with HSE06 and twice with dielectric-dependent PBE0, 6 runs (107 atoms): 593 to 858 s each on 16 vCPUs (Intel Xeon).", "melt and quench of the insulator on the channel with PET-MAD, 10 runs (248 atoms): 673 to 1,299 s each on 16 vCPUs (AMD EPYC, Intel Xeon).", "r²SCAN relaxation of the stack in our DFT code, 10 runs (248 atoms): 356 to 1,072 s each on 16 vCPUs (AMD EPYC, Intel Xeon)."]}